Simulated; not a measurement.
{"material": "amorphous Nb₀.₆Hf₀.₄O₂.₃ on GaN", "family": "amorphous insulators on GaN and silicon carbide", "design": {"channel": "GaN", "host": "Nb", "guest": "Hf", "share": 0.4, "nitrogen": 0}, "what": "one periodic stack of amorphous Nb₀.₆Hf₀.₄O₂.₃ and GaN(0001), with two interfaces", "formula": "Ga120Hf12Nb18H18N120O78", "method": "Quenched from the melt with the learned potential PET-MAD, and partly relaxed in r²SCAN with the channel's inner planes held. The barriers use this stack's line-up, HSE06 edges for the channel, and dielectric-dependent PBE0 edges for the vibrating glass. The channel is two mirrored halves, whose backs are capped with hydrogen and face each other across a gap.", "check_against_measurements": {"summary": "Barriers for holes were compared with 18 photoemission values from three groups, mostly of simple oxides on GaN. A change of insulator within one group's values was 0.63 eV off, against 1.03 eV for predicting no change, but among the metal oxides alone it was hardly better than predicting no change. Barriers for electrons failed the same check (1.6 eV off, no better than no change), and oxynitrides, the interface's own dipole and the other properties are unchecked.", "properties": {"barrier for holes": {"bar": "missed, with an error in a change of 0.63 eV, where 0.5 was allowed and predicting no change gives 1.03", "least_change_taken_as_resolved": "0.65 eV"}}, "failed": {"barrier for electrons": "an error in a change of 1.63 eV, against a bar of 0.50 and 1.60 for predicting no change"}}, "known_limit": "Against 12 measured cases on GaN and SiC, ten of this method's conduction edges were within about 0.8 eV, as often high as low. MgO's was about 3 eV too low, and that of an oxide of Al and Ti 1.5 eV too high. So a change in the barrier for electrons between insulators was no better than predicting none.", "caveats": ["By our own rule, a cell is partly crystallised if its cations' strongest Bragg peak is over half a perfect crystal's. Glassy ones have 0.15 to 0.4 of it, and some lie between.", "The hybrid's gaps of these glasses can miss those of real films by about 2 eV either way. Silica's is 9.9 eV against a measured 8.9 (Afanas'ev and Stesmans, 2000), and MgO's barriers on GaN are 2.3 eV for holes and 0.1 for electrons, against a measured 1.2 and 2.8 (Supardan and colleagues, 2019)."], "quench_ps": 13.8, "partly_crystallised": false, "strongest_bragg_peak_of_the_cations": 0.314, "barriers_ev": {"electrons": 1.193, "holes": 0.863}, "r2scan_gap_at_one_k_point_ev": 2.407, "largest_force_left_ev_angstrom": 0.073, "structure_from_learned_potential": {"lattice_angstrom": [[9.567, 5.524, 0.0], [-9.567, 5.524, 0.0], [0.0, 0.0, 46.531]], "sites_fractional": [["Ga", 0.9972, 0.5009, 0.6044], ["Ga", 0.1701, 0.8368, 0.6029], ["Ga", 0.0052, 0.0056, 0.6046], ["Ga", 0.1689, 0.3362, 0.602], ["Ga", 0.3344, 0.6691, 0.6029], ["Ga", 0.3353, 0.1688, 0.6022], ["Ga", 0.5008, 0.5008, 0.6023], ["Ga", 0.6678, 0.837, 0.6027], ["Ga", 0.5017, 0.0029, 0.6012], ["Ga", 0.6675, 0.3361, 0.6015], ["Ga", 0.8334, 0.6676, 0.6031], ["Ga", 0.8336, 0.1685, 0.6011], ["N", 0.1655, 0.6666, 0.5902], ["N", 0.335, 0.0025, 0.5883], ["N", 0.1692, 0.1694, 0.5887], ["N", 0.335, 0.5036, 0.5893], ["N", 0.5004, 0.8353, 0.5884], ["N", 0.5007, 0.3345, 0.5882], ["N", 0.6678, 0.6698, 0.5897], ["N", 0.8372, 0.0019, 0.5897], ["N", 0.6667, 0.1691, 0.5878], ["N", 0.8338, 0.5024, 0.5886], ["N", 0.0012, 0.8362, 0.5906], ["N", 0.0018, 0.3374, 0.5896], ["Ga", 0.1663, 0.6664, 0.5478], ["Ga", 0.3336, 0.0005, 0.5468], ["Ga", 0.1669, 0.1667, 0.5471], ["Ga", 0.3337, 0.5006, 0.5472], ["Ga", 0.5, 0.8335, 0.5469], ["Ga", 0.4999, 0.3331, 0.5468], ["Ga", 0.6669, 0.667, 0.5475], ["Ga", 0.8343, 1.0, 0.5474], ["Ga", 0.6663, 0.167, 0.5465], ["Ga", 0.8337, 0.5003, 0.5471], ["Ga", 0.0002, 0.834, 0.5479], ["Ga", 0.0005, 0.3345, 0.5474], ["N", 0.0, 0.5, 0.5334], ["N", 0.1667, 0.8333, 0.5334], ["N", 0.0, 0.0, 0.5334], ["N", 0.1667, 0.3333, 0.5334], ["N", 0.3333, 0.6667, 0.5334], ["N", 0.3333, 0.1667, 0.5334], ["N", 0.5, 0.5, 0.5334], ["N", 0.6667, 0.8333, 0.5334], ["N", 0.5, 0.0, 0.5334], ["N", 0.6667, 0.3333, 0.5334], ["N", 0.8333, 0.6667, 0.5334], ["N", 0.8333, 0.1667, 0.5334], ["Ga", 0.0, 0.5, 0.4914], ["Ga", 0.1667, 0.8333, 0.4914], ["Ga", 0.0, 0.0, 0.4914], ["Ga", 0.1667, 0.3333, 0.4914], ["Ga", 0.3333, 0.6667, 0.4914], ["Ga", 0.3333, 0.1667, 0.4914], ["Ga", 0.5, 0.5, 0.4914], ["Ga", 0.6667, 0.8333, 0.4914], ["Ga", 0.5, 0.0, 0.4914], ["Ga", 0.6667, 0.3333, 0.4914], ["Ga", 0.8333, 0.6667, 0.4914], ["Ga", 0.8333, 0.1667, 0.4914], ["N", 0.1667, 0.6667, 0.4776], ["N", 0.3333, 1.0, 0.4776], ["N", 0.1667, 0.1667, 0.4776], ["N", 0.3333, 0.5, 0.4776], ["N", 0.5, 0.8333, 0.4776], ["N", 0.5, 0.3333, 0.4776], ["N", 0.6667, 0.6667, 0.4776], ["N", 0.8333, 1.0, 0.4776], ["N", 0.6667, 0.1667, 0.4776], ["N", 0.8333, 0.5, 0.4776], ["N", 0.0, 0.8333, 0.4776], ["N", 1.0, 0.3333, 0.4776], ["Ga", 0.1667, 0.6667, 0.4355], ["Ga", 0.3333, 1.0, 0.4355], ["Ga", 0.1667, 0.1667, 0.4355], ["Ga", 0.3333, 0.5, 0.4355], ["Ga", 0.5, 0.8333, 0.4355], ["Ga", 0.5, 0.3333, 0.4355], ["Ga", 0.6667, 0.6667, 0.4355], ["Ga", 0.8333, 1.0, 0.4355], ["Ga", 0.6667, 0.1667, 0.4355], ["Ga", 0.8333, 0.5, 0.4355], ["Ga", 0.0, 0.8333, 0.4355], ["Ga", 1.0, 0.3333, 0.4355], ["N", 0.0, 0.5, 0.4218], ["N", 0.1667, 0.8333, 0.4218], ["N", 0.0, 0.0, 0.4218], ["N", 0.1667, 0.3333, 0.4218], ["N", 0.3333, 0.6667, 0.4218], ["N", 0.3333, 0.1667, 0.4218], ["N", 0.5, 0.5, 0.4218], ["N", 0.6667, 0.8333, 0.4218], ["N", 0.5, 0.0, 0.4218], ["N", 0.6667, 0.3333, 0.4218], ["N", 0.8333, 0.6667, 0.4218], ["N", 0.8333, 0.1667, 0.4218], ["Ga", 0.0, 0.5, 0.3797], ["Ga", 0.1667, 0.8333, 0.3797], ["Ga", 0.0, 0.0, 0.3797], ["Ga", 0.1667, 0.3333, 0.3797], ["Ga", 0.3333, 0.6667, 0.3797], ["Ga", 0.3333, 0.1667, 0.3797], ["Ga", 0.5, 0.5, 0.3797], ["Ga", 0.6667, 0.8333, 0.3797], ["Ga", 0.5, 0.0, 0.3797], ["Ga", 0.6667, 0.3333, 0.3797], ["Ga", 0.8333, 0.6667, 0.3797], ["Ga", 0.8333, 0.1667, 0.3797], ["N", 0.1667, 0.6667, 0.366], ["N", 0.3333, 1.0, 0.366], ["N", 0.1667, 0.1667, 0.366], ["N", 0.3333, 0.5, 0.366], ["N", 0.5, 0.8333, 0.366], ["N", 0.5, 0.3333, 0.366], ["N", 0.6667, 0.6667, 0.366], ["N", 0.8333, 1.0, 0.366], ["N", 0.6667, 0.1667, 0.366], ["N", 0.8333, 0.5, 0.366], ["N", 0.0, 0.8333, 0.366], ["N", 1.0, 0.3333, 0.366], ["H", 0.3333, 1.0, 0.344], ["H", 0.1667, 0.1667, 0.344], ["H", 0.3333, 0.5, 0.344], ["H", 0.5, 0.8333, 0.344], ["H", 0.6667, 0.6667, 0.344], ["H", 0.6667, 0.1667, 0.344], ["H", 0.8333, 0.5, 0.344], ["H", 0.0, 0.8333, 0.344], ["H", 1.0, 0.3333, 0.344], ["Ga", 0.0007, 0.503, 0.0012], ["Ga", 0.166, 0.8364, 0.0036], ["Ga", 0.9977, 0.003, 0.9998], ["Ga", 0.1691, 0.337, 0.0007], ["Ga", 0.3345, 0.6691, 0.0001], ["Ga", 0.3273, 0.1644, 1.0], ["Ga", 0.5026, 0.5044, 0.9997], ["Ga", 0.6688, 0.8345, 0.0011], ["Ga", 0.4964, 0.9986, 0.001], ["Ga", 0.6622, 0.3335, 0.9969], ["Ga", 0.8353, 0.6674, 0.0013], ["Ga", 0.8345, 0.1737, 0.0004], ["N", 0.1673, 0.6687, 0.0145], ["N", 0.332, 0.0032, 0.0154], ["N", 0.1641, 0.1678, 0.0141], ["N", 0.3358, 0.5019, 0.0143], ["N", 0.5021, 0.8344, 0.014], ["N", 0.4966, 0.333, 0.0121], ["N", 0.6689, 0.6676, 0.0143], ["N", 0.8329, 0.0055, 0.014], ["N", 0.6646, 0.1696, 0.0126], ["N", 0.8295, 0.4968, 0.0134], ["N", 0.9971, 0.8371, 0.0145], ["N", 0.0023, 0.3375, 0.014], ["Ga", 0.1672, 0.6664, 0.0563], ["Ga", 0.3336, 0.0011, 0.0566], ["Ga", 0.1665, 0.1667, 0.0558], ["Ga", 0.334, 0.5002, 0.0558], ["Ga", 0.5002, 0.8332, 0.0558], ["Ga", 0.4998, 0.3333, 0.0549], ["Ga", 0.6667, 0.6665, 0.056], ["Ga", 0.8336, 0.0009, 0.0558], ["Ga", 0.6665, 0.1677, 0.0552], ["Ga", 0.8321, 0.4988, 0.0556], ["Ga", 0.9991, 0.8342, 0.0563], ["Ga", 0.0006, 0.3337, 0.056], ["N", 0.0, 0.5, 0.0696], ["N", 0.1667, 0.8333, 0.0696], ["N", 0.0, 0.0, 0.0696], ["N", 0.1667, 0.3333, 0.0696], ["N", 0.3333, 0.6667, 0.0696], ["N", 0.3333, 0.1667, 0.0696], ["N", 0.5, 0.5, 0.0696], ["N", 0.6667, 0.8333, 0.0696], ["N", 0.5, 0.0, 0.0696], ["N", 0.6667, 0.3333, 0.0696], ["N", 0.8333, 0.6667, 0.0696], ["N", 0.8333, 0.1667, 0.0696], ["Ga", 0.0, 0.5, 0.1116], ["Ga", 0.1667, 0.8333, 0.1116], ["Ga", 0.0, 0.0, 0.1116], ["Ga", 0.1667, 0.3333, 0.1116], ["Ga", 0.3333, 0.6667, 0.1116], ["Ga", 0.3333, 0.1667, 0.1116], ["Ga", 0.5, 0.5, 0.1116], ["Ga", 0.6667, 0.8333, 0.1116], ["Ga", 0.5, 0.0, 0.1116], ["Ga", 0.6667, 0.3333, 0.1116], ["Ga", 0.8333, 0.6667, 0.1116], ["Ga", 0.8333, 0.1667, 0.1116], ["N", 0.1667, 0.6667, 0.1254], ["N", 0.3333, 1.0, 0.1254], ["N", 0.1667, 0.1667, 0.1254], ["N", 0.3333, 0.5, 0.1254], ["N", 0.5, 0.8333, 0.1254], ["N", 0.5, 0.3333, 0.1254], ["N", 0.6667, 0.6667, 0.1254], ["N", 0.8333, 1.0, 0.1254], ["N", 0.6667, 0.1667, 0.1254], ["N", 0.8333, 0.5, 0.1254], ["N", 0.0, 0.8333, 0.1254], ["N", 1.0, 0.3333, 0.1254], ["Ga", 0.1667, 0.6667, 0.1674], ["Ga", 0.3333, 1.0, 0.1674], ["Ga", 0.1667, 0.1667, 0.1674], ["Ga", 0.3333, 0.5, 0.1674], ["Ga", 0.5, 0.8333, 0.1674], ["Ga", 0.5, 0.3333, 0.1674], ["Ga", 0.6667, 0.6667, 0.1674], ["Ga", 0.8333, 1.0, 0.1674], ["Ga", 0.6667, 0.1667, 0.1674], ["Ga", 0.8333, 0.5, 0.1674], ["Ga", 0.0, 0.8333, 0.1674], ["Ga", 1.0, 0.3333, 0.1674], ["N", 0.0, 0.5, 0.1812], ["N", 0.1667, 0.8333, 0.1812], ["N", 0.0, 0.0, 0.1812], ["N", 0.1667, 0.3333, 0.1812], ["N", 0.3333, 0.6667, 0.1812], ["N", 0.3333, 0.1667, 0.1812], ["N", 0.5, 0.5, 0.1812], ["N", 0.6667, 0.8333, 0.1812], ["N", 0.5, 0.0, 0.1812], ["N", 0.6667, 0.3333, 0.1812], ["N", 0.8333, 0.6667, 0.1812], ["N", 0.8333, 0.1667, 0.1812], ["Ga", 0.0, 0.5, 0.2233], ["Ga", 0.1667, 0.8333, 0.2233], ["Ga", 0.0, 0.0, 0.2233], ["Ga", 0.1667, 0.3333, 0.2233], ["Ga", 0.3333, 0.6667, 0.2233], ["Ga", 0.3333, 0.1667, 0.2233], ["Ga", 0.5, 0.5, 0.2233], ["Ga", 0.6667, 0.8333, 0.2233], ["Ga", 0.5, 0.0, 0.2233], ["Ga", 0.6667, 0.3333, 0.2233], ["Ga", 0.8333, 0.6667, 0.2233], ["Ga", 0.8333, 0.1667, 0.2233], ["N", 0.1667, 0.6667, 0.237], ["N", 0.3333, 1.0, 0.237], ["N", 0.1667, 0.1667, 0.237], ["N", 0.3333, 0.5, 0.237], ["N", 0.5, 0.8333, 0.237], ["N", 0.5, 0.3333, 0.237], ["N", 0.6667, 0.6667, 0.237], ["N", 0.8333, 1.0, 0.237], ["N", 0.6667, 0.1667, 0.237], ["N", 0.8333, 0.5, 0.237], ["N", 0.0, 0.8333, 0.237], ["N", 1.0, 0.3333, 0.237], ["H", 0.3333, 1.0, 0.2589], ["H", 0.1667, 0.1667, 0.2589], ["H", 0.3333, 0.5, 0.2589], ["H", 0.5, 0.8333, 0.2589], ["H", 0.6667, 0.6667, 0.2589], ["H", 0.6667, 0.1667, 0.2589], ["H", 0.8333, 0.5, 0.2589], ["H", 0.0, 0.8333, 0.2589], ["H", 1.0, 0.3333, 0.2589], ["O", 0.6838, 0.1085, 0.7428], ["Nb", 0.9912, 0.817, 0.8715], ["Nb", 0.5653, 0.9183, 0.7288], ["O", 0.6304, 0.9737, 0.9169], ["O", 0.667, 0.4728, 0.6876], ["O", 0.6488, 0.8467, 0.6418], ["O", 0.9576, 0.3219, 0.8118], ["O", 0.2976, 0.0968, 0.7774], ["Nb", 0.1214, 0.336, 0.8249], ["O", 0.348, 0.1715, 0.8366], ["O", 0.4135, 0.8721, 0.7518], ["O", 0.8472, 0.1922, 0.9604], ["O", 0.5066, 0.0059, 0.642], ["O", 0.4694, 0.7813, 0.8129], ["Nb", 0.0201, 0.688, 0.9378], ["Nb", 0.6589, 0.8831, 0.8206], ["O", 0.9941, 0.182, 0.918], ["Nb", 0.3258, 0.0011, 0.6683], ["O", 0.0994, 0.742, 0.8631], ["O", 0.1628, 0.8454, 0.7453], ["O", 0.8042, 0.1757, 0.6395], ["Hf", 0.8749, 0.2124, 0.7189], ["O", 0.8225, 0.6886, 0.8591], ["O", 0.4923, 0.0535, 0.8028], ["Hf", 0.1815, 0.6409, 0.8853], ["O", 0.2094, 0.8712, 0.6416], ["O", 0.9945, 0.0297, 0.9598], ["O", 0.287, 0.4732, 0.808], ["O", 0.9192, 0.3559, 0.7469], ["O", 0.8505, 0.6642, 0.9611], ["Hf", 0.3819, 0.6112, 0.8396], ["O", 0.1765, 0.4894, 0.9129], ["Nb", 0.6858, 0.1859, 0.6656], ["O", 0.6582, 0.8479, 0.7481], ["O", 0.7608, 0.0399, 0.7964], ["O", 0.1784, 0.5291, 0.8513], ["O", 0.512, 0.332, 0.8853], ["Hf", 0.977, 0.3657, 0.9302], ["O", 0.1784, 0.0002, 0.6919], ["O", 0.4835, 0.1297, 0.915], ["O", 0.7006, 0.5282, 0.9094], ["O", 0.5919, 0.7076, 0.8534], ["Nb", 0.8535, 0.5362, 0.6684], ["Hf", 0.3247, 0.9848, 0.9373], ["O", 0.4493, 0.9747, 0.9636], ["Nb", 0.1447, 0.1953, 0.6677], ["O", 0.9692, 0.5065, 0.6435], ["Hf", 0.8129, 0.0172, 0.9372], ["Nb", 0.5611, 0.2458, 0.8246], ["O", 0.9625, 0.7873, 0.9136], ["O", 0.2822, 0.1276, 0.9601], ["O", 0.4991, 0.4715, 0.641], ["O", 0.1903, 0.0695, 0.905], ["Nb", 0.1577, 0.0369, 0.8093], ["O", 0.1732, 0.3305, 0.6416], ["Nb", 0.4997, 0.3524, 0.6687], ["Hf", 0.305, 0.2482, 0.8728], ["O", 0.9976, 0.5111, 0.9611], ["Nb", 0.4985, 0.828, 0.6631], ["O", 0.8187, 0.3316, 0.6885], ["Hf", 0.6988, 0.6755, 0.9348], ["Hf", 0.8136, 0.2392, 0.7802], ["O", 0.9168, 0.8653, 0.7319], ["Nb", 0.6307, 0.313, 0.9169], ["O", 0.6658, 0.3361, 0.6418], ["O", 0.3005, 0.3286, 0.9155], ["O", 0.6399, 0.3355, 0.9569], ["O", 0.6102, 0.4372, 0.8317], ["O", 0.5055, 0.1758, 0.682], ["O", 0.1212, 0.187, 0.8044], ["O", 0.3849, 0.8987, 0.6896], ["O", 0.3306, 0.302, 0.6875], ["O", 0.6928, 0.9664, 0.8591], ["O", 0.0228, 0.2041, 0.693], ["Nb", 0.3387, 0.9524, 0.7805], ["O", 0.9251, 0.1198, 0.7501], ["O", 0.1346, 0.2588, 0.8599], ["O", 0.5191, 0.7691, 0.6989], ["O", 0.3953, 0.7491, 0.8773], ["O", 0.83, 0.6491, 0.6428], ["O", 0.037, 0.0409, 0.6435], ["O", 0.523, 0.6496, 0.9114], ["O", 0.1446, 0.8325, 0.9642], ["Nb", 0.0564, 0.8432, 0.717], ["O", 0.7911, 0.3005, 0.9111], ["O", 0.7708, 0.8528, 0.9072], ["O", 0.7101, 0.8411, 0.9622], ["O", 0.9749, 0.6693, 0.696], ["O", 0.691, 0.3044, 0.793], ["O", 0.0076, 0.9244, 0.7873], ["O", 0.9922, 0.5524, 0.9088], ["O", 0.3441, 0.1684, 0.6424], ["O", 0.6787, 0.045, 0.6915], ["O", 0.6398, 0.2116, 0.8528], ["Hf", 0.6129, 0.5321, 0.8664], ["O", 0.7443, 0.8016, 0.8026], ["O", 0.2135, 0.793, 0.9172], ["Nb", 0.1551, 0.1673, 0.9341], ["Nb", 0.5951, 0.8414, 0.889], ["O", 0.3547, 0.6884, 0.6426], ["O", 0.1837, 0.3403, 0.9608], ["O", 0.3325, 0.6481, 0.9618], ["O", 0.4001, 0.4575, 0.861], ["Hf", 0.3491, 0.5197, 0.9363], ["Hf", 0.8509, 0.9342, 0.7671], ["O", 0.5246, 0.5365, 0.96], ["O", 0.0664, 0.9764, 0.848], ["O", 0.2085, 0.8775, 0.809]]}, "structure_after_r2scan": {"lattice_angstrom": [[9.567, 5.524, 0.0], [-9.567, 5.524, 0.0], [0.0, 0.0, 46.531]], "sites_fractional": [["Ga", 0.9967, 0.4985, 0.6043], ["Ga", 0.1693, 0.8346, 0.6026], ["Ga", 0.0049, 0.0035, 0.6046], ["Ga", 0.1685, 0.3339, 0.6023], ["Ga", 0.3336, 0.667, 0.6026], ["Ga", 0.3348, 0.1666, 0.6022], ["Ga", 0.5004, 0.4981, 0.6026], ["Ga", 0.6673, 0.8348, 0.6027], ["Ga", 0.5007, 0.0004, 0.6012], ["Ga", 0.6668, 0.3335, 0.6016], ["Ga", 0.833, 0.6651, 0.6035], ["Ga", 0.8329, 0.1664, 0.6012], ["N", 0.1649, 0.6647, 0.59], ["N", 0.3346, 0.0007, 0.5882], ["N", 0.169, 0.1678, 0.5887], ["N", 0.3349, 0.5013, 0.5894], ["N", 0.5001, 0.8335, 0.5883], ["N", 0.5005, 0.3324, 0.5883], ["N", 0.6675, 0.6673, 0.5899], ["N", 0.8367, 0.0, 0.5897], ["N", 0.6661, 0.167, 0.5879], ["N", 0.8331, 0.5002, 0.5887], ["N", 0.0003, 0.8339, 0.5905], ["N", 0.0014, 0.335, 0.5896], ["Ga", 0.1662, 0.6662, 0.5477], ["Ga", 0.3336, 0.0004, 0.5468], ["Ga", 0.1669, 0.1666, 0.5472], ["Ga", 0.3337, 0.5003, 0.5473], ["Ga", 0.5, 0.8334, 0.5469], ["Ga", 0.5, 0.333, 0.5469], ["Ga", 0.667, 0.6667, 0.5476], ["Ga", 0.8342, 0.9998, 0.5475], ["Ga", 0.6662, 0.1668, 0.5466], ["Ga", 0.8336, 0.5002, 0.5472], ["Ga", 0.9999, 0.8337, 0.5479], ["Ga", 0.0005, 0.3343, 0.5475], ["N", 0.0, 0.5, 0.5334], ["N", 0.1667, 0.8333, 0.5334], ["N", 0.0, 0.0, 0.5334], ["N", 0.1667, 0.3333, 0.5334], ["N", 0.3333, 0.6667, 0.5334], ["N", 0.3333, 0.1667, 0.5334], ["N", 0.5, 0.5, 0.5334], ["N", 0.6667, 0.8333, 0.5334], ["N", 0.5, 0.0, 0.5334], ["N", 0.6667, 0.3333, 0.5334], ["N", 0.8333, 0.6667, 0.5334], ["N", 0.8333, 0.1667, 0.5334], ["Ga", 0.0, 0.5, 0.4914], ["Ga", 0.1667, 0.8333, 0.4914], ["Ga", 0.0, 0.0, 0.4914], ["Ga", 0.1667, 0.3333, 0.4914], ["Ga", 0.3333, 0.6667, 0.4914], ["Ga", 0.3333, 0.1667, 0.4914], ["Ga", 0.5, 0.5, 0.4914], ["Ga", 0.6667, 0.8333, 0.4914], ["Ga", 0.5, 0.0, 0.4914], ["Ga", 0.6667, 0.3333, 0.4914], ["Ga", 0.8333, 0.6667, 0.4914], ["Ga", 0.8333, 0.1667, 0.4914], ["N", 0.1667, 0.6667, 0.4776], ["N", 0.3333, 1.0, 0.4776], ["N", 0.1667, 0.1667, 0.4776], ["N", 0.3333, 0.5, 0.4776], ["N", 0.5, 0.8333, 0.4776], ["N", 0.5, 0.3333, 0.4776], ["N", 0.6667, 0.6667, 0.4776], ["N", 0.8333, 1.0, 0.4776], ["N", 0.6667, 0.1667, 0.4776], ["N", 0.8333, 0.5, 0.4776], ["N", 0.0, 0.8333, 0.4776], ["N", 1.0, 0.3333, 0.4776], ["Ga", 0.1667, 0.6667, 0.4355], ["Ga", 0.3333, 1.0, 0.4355], ["Ga", 0.1667, 0.1667, 0.4355], ["Ga", 0.3333, 0.5, 0.4355], ["Ga", 0.5, 0.8333, 0.4355], ["Ga", 0.5, 0.3333, 0.4355], ["Ga", 0.6667, 0.6667, 0.4355], ["Ga", 0.8333, 1.0, 0.4355], ["Ga", 0.6667, 0.1667, 0.4355], ["Ga", 0.8333, 0.5, 0.4355], ["Ga", 0.0, 0.8333, 0.4355], ["Ga", 1.0, 0.3333, 0.4355], ["N", 0.0, 0.5, 0.4218], ["N", 0.1667, 0.8333, 0.4218], ["N", 0.0, 0.0, 0.4218], ["N", 0.1667, 0.3333, 0.4218], ["N", 0.3333, 0.6667, 0.4218], ["N", 0.3333, 0.1667, 0.4218], ["N", 0.5, 0.5, 0.4218], ["N", 0.6667, 0.8333, 0.4218], ["N", 0.5, 0.0, 0.4218], ["N", 0.6667, 0.3333, 0.4218], ["N", 0.8333, 0.6667, 0.4218], ["N", 0.8333, 0.1667, 0.4218], ["Ga", 0.0, 0.5, 0.3797], ["Ga", 0.1667, 0.8333, 0.3797], ["Ga", 0.0, 0.0, 0.3797], ["Ga", 0.1667, 0.3333, 0.3797], ["Ga", 0.3333, 0.6667, 0.3797], ["Ga", 0.3333, 0.1667, 0.3797], ["Ga", 0.5, 0.5, 0.3797], ["Ga", 0.6667, 0.8333, 0.3797], ["Ga", 0.5, 0.0, 0.3797], ["Ga", 0.6667, 0.3333, 0.3797], ["Ga", 0.8333, 0.6667, 0.3797], ["Ga", 0.8333, 0.1667, 0.3797], ["N", 0.1667, 0.6667, 0.366], ["N", 0.3333, 1.0, 0.366], ["N", 0.1667, 0.1667, 0.366], ["N", 0.3333, 0.5, 0.366], ["N", 0.5, 0.8333, 0.366], ["N", 0.5, 0.3333, 0.366], ["N", 0.6667, 0.6667, 0.366], ["N", 0.8333, 1.0, 0.366], ["N", 0.6667, 0.1667, 0.366], ["N", 0.8333, 0.5, 0.366], ["N", 0.0, 0.8333, 0.366], ["N", 1.0, 0.3333, 0.366], ["H", 0.3333, 1.0, 0.344], ["H", 0.1667, 0.1667, 0.344], ["H", 0.3333, 0.5, 0.344], ["H", 0.5, 0.8333, 0.344], ["H", 0.6667, 0.6667, 0.344], ["H", 0.6667, 0.1667, 0.344], ["H", 0.8333, 0.5, 0.344], ["H", 0.0, 0.8333, 0.344], ["H", 1.0, 0.3333, 0.344], ["Ga", 0.0009, 0.5005, 0.0011], ["Ga", 0.1659, 0.834, 0.0033], ["Ga", 0.9978, 0.0007, 0.9998], ["Ga", 0.1695, 0.3341, 0.0008], ["Ga", 0.3346, 0.6668, 0.9998], ["Ga", 0.3274, 0.1616, 0.0], ["Ga", 0.5024, 0.5018, 0.9999], ["Ga", 0.6692, 0.8321, 0.0009], ["Ga", 0.4963, 0.996, 0.0008], ["Ga", 0.6623, 0.3313, 0.9971], ["Ga", 0.836, 0.6655, 0.0009], ["Ga", 0.8342, 0.1706, 0.0001], ["N", 0.1674, 0.6666, 0.0144], ["N", 0.3318, 0.0006, 0.0153], ["N", 0.1643, 0.1653, 0.0142], ["N", 0.3358, 0.4997, 0.0143], ["N", 0.5024, 0.8319, 0.0139], ["N", 0.4967, 0.3305, 0.0123], ["N", 0.6696, 0.6655, 0.0142], ["N", 0.8333, 0.0033, 0.0139], ["N", 0.6648, 0.1673, 0.0126], ["N", 0.83, 0.4951, 0.0133], ["N", 0.9975, 0.835, 0.0144], ["N", 0.0023, 0.3349, 0.0138], ["Ga", 0.1672, 0.6663, 0.0561], ["Ga", 0.3335, 0.0008, 0.0565], ["Ga", 0.1664, 0.1664, 0.0558], ["Ga", 0.3339, 0.5, 0.0558], ["Ga", 0.5003, 0.833, 0.0557], ["Ga", 0.4997, 0.3329, 0.055], ["Ga", 0.6669, 0.6664, 0.0559], ["Ga", 0.8336, 0.0007, 0.0557], ["Ga", 0.6664, 0.1673, 0.0551], ["Ga", 0.8322, 0.4987, 0.0555], ["Ga", 0.9991, 0.834, 0.0562], ["Ga", 0.0005, 0.3334, 0.0558], ["N", 0.0, 0.5, 0.0696], ["N", 0.1667, 0.8333, 0.0696], ["N", 0.0, 0.0, 0.0696], ["N", 0.1667, 0.3333, 0.0696], ["N", 0.3333, 0.6667, 0.0696], ["N", 0.3333, 0.1667, 0.0696], ["N", 0.5, 0.5, 0.0696], ["N", 0.6667, 0.8333, 0.0696], ["N", 0.5, 0.0, 0.0696], ["N", 0.6667, 0.3333, 0.0696], ["N", 0.8333, 0.6667, 0.0696], ["N", 0.8333, 0.1667, 0.0696], ["Ga", 0.0, 0.5, 0.1116], ["Ga", 0.1667, 0.8333, 0.1116], ["Ga", 0.0, 0.0, 0.1116], ["Ga", 0.1667, 0.3333, 0.1116], ["Ga", 0.3333, 0.6667, 0.1116], ["Ga", 0.3333, 0.1667, 0.1116], ["Ga", 0.5, 0.5, 0.1116], ["Ga", 0.6667, 0.8333, 0.1116], ["Ga", 0.5, 0.0, 0.1116], ["Ga", 0.6667, 0.3333, 0.1116], ["Ga", 0.8333, 0.6667, 0.1116], ["Ga", 0.8333, 0.1667, 0.1116], ["N", 0.1667, 0.6667, 0.1254], ["N", 0.3333, 1.0, 0.1254], ["N", 0.1667, 0.1667, 0.1254], ["N", 0.3333, 0.5, 0.1254], ["N", 0.5, 0.8333, 0.1254], ["N", 0.5, 0.3333, 0.1254], ["N", 0.6667, 0.6667, 0.1254], ["N", 0.8333, 1.0, 0.1254], ["N", 0.6667, 0.1667, 0.1254], ["N", 0.8333, 0.5, 0.1254], ["N", 0.0, 0.8333, 0.1254], ["N", 1.0, 0.3333, 0.1254], ["Ga", 0.1667, 0.6667, 0.1674], ["Ga", 0.3333, 1.0, 0.1674], ["Ga", 0.1667, 0.1667, 0.1674], ["Ga", 0.3333, 0.5, 0.1674], ["Ga", 0.5, 0.8333, 0.1674], ["Ga", 0.5, 0.3333, 0.1674], ["Ga", 0.6667, 0.6667, 0.1674], ["Ga", 0.8333, 1.0, 0.1674], ["Ga", 0.6667, 0.1667, 0.1674], ["Ga", 0.8333, 0.5, 0.1674], ["Ga", 0.0, 0.8333, 0.1674], ["Ga", 1.0, 0.3333, 0.1674], ["N", 0.0, 0.5, 0.1812], ["N", 0.1667, 0.8333, 0.1812], ["N", 0.0, 0.0, 0.1812], ["N", 0.1667, 0.3333, 0.1812], ["N", 0.3333, 0.6667, 0.1812], ["N", 0.3333, 0.1667, 0.1812], ["N", 0.5, 0.5, 0.1812], ["N", 0.6667, 0.8333, 0.1812], ["N", 0.5, 0.0, 0.1812], ["N", 0.6667, 0.3333, 0.1812], ["N", 0.8333, 0.6667, 0.1812], ["N", 0.8333, 0.1667, 0.1812], ["Ga", 0.0, 0.5, 0.2233], ["Ga", 0.1667, 0.8333, 0.2233], ["Ga", 0.0, 0.0, 0.2233], ["Ga", 0.1667, 0.3333, 0.2233], ["Ga", 0.3333, 0.6667, 0.2233], ["Ga", 0.3333, 0.1667, 0.2233], ["Ga", 0.5, 0.5, 0.2233], ["Ga", 0.6667, 0.8333, 0.2233], ["Ga", 0.5, 0.0, 0.2233], ["Ga", 0.6667, 0.3333, 0.2233], ["Ga", 0.8333, 0.6667, 0.2233], ["Ga", 0.8333, 0.1667, 0.2233], ["N", 0.1667, 0.6667, 0.237], ["N", 0.3333, 1.0, 0.237], ["N", 0.1667, 0.1667, 0.237], ["N", 0.3333, 0.5, 0.237], ["N", 0.5, 0.8333, 0.237], ["N", 0.5, 0.3333, 0.237], ["N", 0.6667, 0.6667, 0.237], ["N", 0.8333, 1.0, 0.237], ["N", 0.6667, 0.1667, 0.237], ["N", 0.8333, 0.5, 0.237], ["N", 0.0, 0.8333, 0.237], ["N", 1.0, 0.3333, 0.237], ["H", 0.3333, 1.0, 0.2589], ["H", 0.1667, 0.1667, 0.2589], ["H", 0.3333, 0.5, 0.2589], ["H", 0.5, 0.8333, 0.2589], ["H", 0.6667, 0.6667, 0.2589], ["H", 0.6667, 0.1667, 0.2589], ["H", 0.8333, 0.5, 0.2589], ["H", 0.0, 0.8333, 0.2589], ["H", 1.0, 0.3333, 0.2589], ["O", 0.6822, 0.0939, 0.7422], ["Nb", 0.9921, 0.8009, 0.8701], ["Nb", 0.5619, 0.9028, 0.7286], ["O", 0.6324, 0.9647, 0.916], ["O", 0.6652, 0.4627, 0.6877], ["O", 0.6463, 0.8399, 0.6417], ["O", 0.955, 0.3012, 0.8123], ["O", 0.3027, 0.0832, 0.7781], ["Nb", 0.1212, 0.3234, 0.826], ["O", 0.348, 0.1558, 0.8374], ["O", 0.412, 0.8569, 0.7521], ["O", 0.8478, 0.1843, 0.9601], ["O", 0.5028, 0.9999, 0.6418], ["O", 0.4687, 0.7627, 0.8127], ["Nb", 0.0205, 0.6802, 0.9373], ["Nb", 0.6582, 0.8602, 0.8201], ["O", 0.9958, 0.1747, 0.9179], ["Nb", 0.3213, 0.9933, 0.6681], ["O", 0.1007, 0.7262, 0.8617], ["O", 0.1624, 0.8345, 0.7458], ["O", 0.8005, 0.1671, 0.6395], ["Hf", 0.874, 0.2024, 0.7192], ["O", 0.823, 0.6742, 0.8576], ["O", 0.487, 0.0285, 0.8044], ["Hf", 0.1841, 0.6317, 0.8852], ["O", 0.2061, 0.865, 0.6412], ["O", 0.9955, 0.0231, 0.9598], ["O", 0.2849, 0.4606, 0.8084], ["O", 0.9189, 0.3414, 0.7478], ["O", 0.8514, 0.6597, 0.9607], ["Hf", 0.3813, 0.5955, 0.8399], ["O", 0.1774, 0.4812, 0.9132], ["Nb", 0.6809, 0.1752, 0.6656], ["O", 0.6553, 0.8316, 0.747], ["O", 0.7599, 0.0179, 0.796], ["O", 0.1774, 0.5112, 0.8523], ["O", 0.5151, 0.3194, 0.8855], ["Hf", 0.9771, 0.3583, 0.93], ["O", 0.1749, 0.9897, 0.6922], ["O", 0.4859, 0.1205, 0.9157], ["O", 0.7011, 0.5209, 0.9094], ["O", 0.5933, 0.6929, 0.8532], ["Nb", 0.8506, 0.5259, 0.6683], ["Hf", 0.3232, 0.9767, 0.9371], ["O", 0.4465, 0.9656, 0.9637], ["Nb", 0.1442, 0.1892, 0.6676], ["O", 0.9658, 0.4961, 0.6433], ["Hf", 0.8139, 0.0092, 0.9366], ["Nb", 0.5597, 0.2238, 0.8252], ["O", 0.9684, 0.7797, 0.912], ["O", 0.2836, 0.1213, 0.9606], ["O", 0.4979, 0.4643, 0.6411], ["O", 0.1951, 0.0622, 0.906], ["Nb", 0.1608, 0.0273, 0.8092], ["O", 0.1734, 0.3253, 0.6418], ["Nb", 0.4977, 0.3445, 0.6687], ["Hf", 0.3064, 0.2353, 0.8731], ["O", 0.9985, 0.5044, 0.9609], ["Nb", 0.4963, 0.8219, 0.6629], ["O", 0.8141, 0.3185, 0.6889], ["Hf", 0.6965, 0.666, 0.9349], ["Hf", 0.8131, 0.2179, 0.7806], ["O", 0.9145, 0.8468, 0.7315], ["Nb", 0.6316, 0.304, 0.9173], ["O", 0.6632, 0.3279, 0.6419], ["O", 0.3029, 0.3215, 0.9156], ["O", 0.6423, 0.3298, 0.9572], ["O", 0.612, 0.4174, 0.8317], ["O", 0.502, 0.1672, 0.6819], ["O", 0.1299, 0.1805, 0.805], ["O", 0.3763, 0.8878, 0.6891], ["O", 0.3291, 0.2932, 0.6877], ["O", 0.6956, 0.9506, 0.8581], ["O", 0.021, 0.1952, 0.6928], ["Nb", 0.3359, 0.9335, 0.7812], ["O", 0.919, 0.102, 0.7498], ["O", 0.1349, 0.2426, 0.8607], ["O", 0.5111, 0.7561, 0.6983], ["O", 0.3964, 0.7381, 0.8768], ["O", 0.8288, 0.6414, 0.643], ["O", 0.0367, 0.0354, 0.6435], ["O", 0.5217, 0.6423, 0.9116], ["O", 0.1435, 0.8252, 0.9639], ["Nb", 0.0569, 0.8288, 0.7169], ["O", 0.7917, 0.292, 0.9109], ["O", 0.7727, 0.8427, 0.9075], ["O", 0.7105, 0.8356, 0.9622], ["O", 0.975, 0.6555, 0.6958], ["O", 0.6875, 0.2792, 0.7933], ["O", 0.0097, 0.9197, 0.7871], ["O", 0.9924, 0.5435, 0.9084], ["O", 0.3423, 0.1628, 0.6422], ["O", 0.6657, 0.0276, 0.6903], ["O", 0.6393, 0.191, 0.8533], ["Hf", 0.6159, 0.517, 0.8655], ["O", 0.7401, 0.7771, 0.8012], ["O", 0.2152, 0.7833, 0.9171], ["Nb", 0.1567, 0.1613, 0.9345], ["Nb", 0.5971, 0.8308, 0.8885], ["O", 0.3515, 0.6847, 0.6422], ["O", 0.1855, 0.3327, 0.961], ["O", 0.3314, 0.6401, 0.9617], ["O", 0.4029, 0.443, 0.8607], ["Hf", 0.3493, 0.512, 0.9364], ["Hf", 0.8477, 0.915, 0.7662], ["O", 0.5238, 0.5286, 0.9602], ["O", 0.0678, 0.9635, 0.848], ["O", 0.2024, 0.8612, 0.8091]]}, "definitions": "The barrier for holes is the channel's valence edge less the insulator's, and that for electrons is the insulator's conduction edge less the channel's. By our own rule, the glass's valence edge passes over one filled level for every 20 anions, which in oxides usually puts it 0.2 to 0.7 eV under the highest, and with nitrogen can put it further. Its conduction edge passes over up to as many empty levels that are spread over fewer than ten atoms.", "run_times": ["r²SCAN and HSE06 on the channel's crystal (4 atoms): 11 s on 16 vCPUs (Intel Xeon).", "melt, quench and vibrations of the glass with PET-MAD, 6 runs (99 atoms): 2,102 to 2,988 s each on 4 vCPUs (AMD EPYC).", "r²SCAN relaxation of the glass in the DFT code, 6 runs (99 atoms): 211 to 707 s each on 16 vCPUs (AMD EPYC, Intel Xeon).", "levels of the glass in the DFT code, once with HSE06 and twice with dielectric-dependent PBE0, 6 runs (99 atoms): 361 to 695 s each on 16 vCPUs (AMD EPYC, Intel Xeon).", "melt and quench of the insulator on the channel with PET-MAD, 10 runs (276 atoms): 835 to 1,958 s each on 16 vCPUs (AMD EPYC, Intel Xeon).", "r²SCAN relaxation of the stack in the DFT code, 10 runs (366 atoms): 348 to 1,530 s each on 16 vCPUs (AMD EPYC, Intel Xeon)."]}